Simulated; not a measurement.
{"formula": "AgAu2Zn", "space_group": "Immm", "property": "optical response and colour of a metal", "method": {"name": "r²SCAN", "program": "dft", "known_error": "In our tests on 21 metals, its reflectance near 633 nm missed the measured one by 4 percentage points in the median, but by 19 to 28 in copper, TiN and AuAl₂, and in an earlier test by 38 in VN."}, "notes": ["The spectrum is that of independent particles, without local fields or spin–orbit coupling. The free electrons' damping isn't calculated, but taken as 0.1 eV. The transitions between bands are smeared by 0.1 eV, and their lifetimes, which would smooth peaks and dips, are left out.", "A reflectance is a flat surface's at normal incidence, and the colour is that of its mirror reflection in daylight. They and ε are means over polarisations. The film is free-standing and has that mean ε, and the sunlight is AM1.5G. The sphere is far smaller than the wavelength, and a value for a range is a mean over photon energy.", "r²SCAN puts the filled d bands of Ag and Au too high, so any transitions from them begin too low, in a true metal by some tenths of an eV.", "The lowest plasmon is taken as the first energy at which ε₁ rises through zero with an ε₂ under 2, or under 5 if that zero is sharp."], "values": {"unscreened_plasma_energy_of_free_electrons_eV": 8.19, "least_unscreened_plasma_energy_over_polarisations_eV": 7.92, "polarisation_of_plasmon_and_onset": "none, as they are those of the mean ε", "lowest_plasmon_eV": null, "interband_onset_eV": null, "reflectance_percent": {"450 nm": 58, "550 nm": 72, "633 nm": 82, "650 nm": 83}, "permittivity_at_633_nm": {"ε1": -16, "ε2": 7.6}, "interband_ε2": {"0.5 eV": 55, "0.75 eV": 37, "1 eV": 25, "1.25 eV": 11, "1.5 eV": 13, "2 eV": 6.5, "3 eV": 7.0, "5 eV": 4.2}, "plasmonic_quality_−ε1/ε2_at_633_nm": 2.1, "colour_CIELAB": {"L*": 88, "a*": 3, "b*": 12, "C*": 12}, "sunlight_absorbed_by_an_opaque_piece_percent": 20, "daylight_through_a_10_nm_film_percent": 40, "width_of_hyperbolic_range_eV": 0.0, "absorption_of_a_small_sphere_in_water_um2_per_um3": {"400 to 700 nm": 26, "700 to 1350 nm": 1.8}, "mean_interband_ε2_from_800_to_2500_nm": 26}, "structure": {"cell": {"a": 3.679, "b": 4.312, "c": 8.391}, "sites": [["Ag", "2a", 0, 0, 0], ["Au", "4j", 0.5, 0, 0.2706], ["Zn", "2c", 0.5, 0.5, 0]], "relaxed_in": "r²SCAN", "starting_structure": "a calculated one from the Alexandria database"}, "ground_state": {"method": "r²SCAN", "program": "dft", "energy_above_hull_meV_per_atom": 37, "magnetic_order": "none"}, "notes_on_the_results": {"notes": ["The free electrons' plasma energy is 8.19 eV (8.1 along a, 7.9 along b and 8.5 along c). The mean ε₁ first rises through zero at 5.79 eV, but with an ε₂ of 3.8 that is too damped to count as a plasmon. With such a loss a zero counts only if its width is under a fifth of its energy, and this one's width is more than that energy. The mean ε has no plasmon up to 23 eV.", "Up to 8 eV, the mean ε₂ of the transitions between bands has a local peak of 61 at 0.4 eV. It is already over 1 at 0.3 eV, the lowest energy that is looked at, so no onset is given.", "At 633 nm, depending on the polarisation, it reflects 81% along a, 79% along b and 85% along c, a contrast of 6 points.", "The absorption of a small sphere of it in water has no strong, clear peak between 0.5 and 5 eV, but rises to 94 μm² per μm³ by 5 eV. The sphere's plasmon needs ε₁ near −3.5 and a small ε₂.", "From 5.42 eV to 6.29 eV, ε₁ is negative for one polarisation and positive for another. But to count as hyperbolic it has to be larger in size than ε₂ in both, and no such range is 0.05 eV wide. Within that stretch it comes nearest at 5.77 eV, where ε is −0.04 + 3.7i along a, −0.50 + 3.8i along b and 0.50 + 3.9i along c.", "The remaining notes are on the crystal's structure and ground state.", "The crystal's relaxation began in space group C2/m with 4 atoms in the primitive cell, and ended within 0.03 Å of the higher symmetry of space group Immm.", "The crystal lies 37 meV per atom above another structure of this formula, one built by analogy with a form of CuAgAu₂, in space group P4/mmm."]}, "run_times": {"this_property": ["r²SCAN single point with independent-particle optics (4 atoms, 864 k-points, 57 bands, k·p interpolation between the k-points): 78 s on 4 vCPUs (Intel Xeon)."]}}